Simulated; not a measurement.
{"formula": "K3TaTe3S", "space_group": "R3m", "property": "refractive index and optical absorption", "method": {"name": "r²SCAN+rVV10 by independent particles, moved to HSE06's gap, without excitons, local fields, phonons or spin–orbit coupling", "program": "dft", "known_error": "In our tests on 54 crystals with direct gaps over 1.2 eV, it missed the refractive index measured below the gap by 3% on average, while Abbe numbers were about a quarter too high, and absorption near the edge was often only half the measured."}, "notes": ["If p, d or f levels of Te form a band edge, spin–orbit coupling mixes them, which can shrink the spread between polarisations.", "The onsets share the error of HSE06's gap. In our tests on 150 semiconductors to which it gave 1 to 4 eV, HSE06 missed the measured gap by 0.3 eV on average, and was up to about 1 eV too narrow in ionic ones.", "Coordinates of k are in the reciprocal axes of the conventional cell.", "The remaining notes are on the crystal's structure and ground state.", "The gap in r²SCAN+rVV10 is typically 20 to 30% too narrow, by our tests."], "caution": "Some of these results are doubtful; see the notes after them.", "structure": {"cell": {"a": 11.903, "c": 7.037}, "sites": [["K", "9b", 0.1499, 0.8501, 0], ["Ta", "3a", 0, 0, 0.6231], ["Te", "9b", 0.1216, 0.8784, 0.5058], ["S", "3a", 0, 0, 0.9401]], "relaxed_in": "r²SCAN+rVV10", "starting_structure": "a guess, made by putting other elements into another crystal's structure, and relaxing or resizing it with learned potentials"}, "values": {"refractive_index_at_long_wavelengths": 2.31, "electronic_permittivity": 5.35, "refractive_index_at_589_nm": 2.73, "refractive_index_at_589_nm_by_polarisation": {"across c": 2.89, "along c": 2.4}, "birefringence_at_long_wavelengths": 0.175, "birefringence_at_589_nm": 0.493, "abbe_number": null, "onset_of_direct_absorption_at_1_per_μm_eV": 2.0, "onset_above_band_gap_eV": 0.02, "onset_of_direct_absorption_at_10_per_μm_eV": 2.49, "direct_absorption_at_589_nm_per_μm": 2.7, "efficiency_of_an_ideal_solar_cell_0.5_μm_thick_by_direct_absorption_percent": 22.2}, "ground_state": {"method": "r²SCAN+rVV10", "program": "dft", "energy_above_hull_meV_per_atom": 18, "magnetic_order": "none"}, "notes_on_the_results": {"notes": ["Every transition is moved up by 0.42 eV, which makes the least direct gap 1.98 eV, as in HSE06. That is also its band gap.", "The transition across r²SCAN+rVV10's least direct gap, at the zone-boundary point k = (0, 1, 0.5), is allowed: its Kane energy 2|p|²/m is 1.07 eV, as a mean over polarisations (1.6 across c and 0.00 along c). That is summed over the 2 transitions within about 0.03 eV of the lowest.", "Some polarisation reaches 1 per μm at 1.99 eV, and at 2.46 eV all of them do, a spread of 0.47 eV. By axis, it is first reached at 1.99 eV across c and 2.46 eV along c.", "Up to 9 eV, the mean ε₂, smoothed by 0.1 eV, has peaks of 6.2 at 3.9 eV, 5.5 at 4.7 eV, 7.3 at 6.6 eV and 4.8 at 7.6 eV.", "Light of 589 nm lies above the direct gap, so the index there is the real part of a complex one, which we haven't tested and which can change fast with the wavelength. The mean index rises by 0.4021 from 656 to 486 nm, for an Abbe number of 4.3, which doesn't count, since the crystal absorbs at or near those wavelengths.", "Sunlight (AM1.5G) offers 15.1 mA/cm² above the band gap of 1.98 eV, of which a film 500 nm thick on a mirror, with no reflection at its front, absorbs 14.4. With only the radiative loss of a perfect absorber with that gap, a film's efficiency would be 22.2%.", "Spin–orbit coupling, which is left out, narrows the least direct gap by 0.10 eV, and may move the onsets by as much."]}, "run_times": {"this_property": ["HSE06 single point (8 atoms, 32 k-points): 21 s on 16 vCPUs (Intel Xeon).", "r²SCAN+rVV10 single point with independent-particle optics (8 atoms, 4×4×4 k-mesh, 102 bands, k·p interpolation between the k-points): 73 s on 4 vCPUs (Intel Xeon).", "r²SCAN+rVV10 single point with independent-particle optics (8 atoms, 4×4×4 k-mesh, 1 k-point for the optics, 22 empty bands): 56 s on 4 vCPUs (Intel Xeon).", "Together these used 14 vCPU-minutes."]}}